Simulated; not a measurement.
{"defect": "a dangling bond on O, backed by one Si", "passivant": "F in place of the O", "place": "3.8 Å into the amorphous SiO₂ from interface 2, Si(001) under SiO₂", "stack": "SiO₂ on Si(001) (model 2)", "series": ["one dangling bond's passivants (at H143, a dangling bond on O, backed by one Si) in a stack of SiO₂ on Si(001) (model 2), by the passivant"], "model": "The clean cell has 257 atoms and is 12.2 × 12.2 Å in the plane. It repeats 18 Å of Si and 12 Å of amorphous SiO₂, with no vacuum. In the plane the Si has r²SCAN's lattice constant (a = 5.444 Å). The film is one small, fully bonded network of about 2.2 g/cm³, which stands in for the glass. The channel's atoms with one, two and three bonds to O number 5, 4 and 3 at interface 1, and 3, 4 and 5 at interface 2. The cell is one of 48 networks that were annealed by switching bonds under a model of springs, with six H atoms on chosen sorts of site. The learned potential PET-MAD relaxed the lowest, and r²SCAN chose among eight for a low energy, a clean gap, a small field in the channel and a usual density. The cell was aged until 47 anneals and pushes with PET-MAD proposed nothing that r²SCAN put 0.01 eV lower. r²SCAN then relaxed its atoms and its period. A real interface has many local structures, and this is only one.", "method": "Plane-wave PAW DFT in our DFT code, with waves that fade out about a cutoff of 510 eV and end at 561, the one k-point (¼, ¼, ¼) and 0.01 eV of Gaussian smearing. The meta-GGA r²SCAN and the screened hybrid HSE06 each relaxed all the atoms, at a fixed lattice. The learned potential PET-MAD, which knows no charge, relaxed 11 starts of the bare defect and 13 with the passivant, and proposed their forms. Rough neutral single points, and then the relaxed states' orbitals, suggested which charges could be stable with the Fermi level between about -1.6 and 2.7 eV on HSE06's scale below. No charge past ±4 was tried, nor past ±2 in a cell that differs from the clean one only by an O atom or an added H. r²SCAN relaxed the likeliest forms, and any that were built by rule, with the charge +1, 0 or −1 when bare and 0 with the passivant. HSE06 relaxed the lowest of them, and further starts. Each charge's lowest state was then solved again with a free spin and a search for lower electronic states. A charge counts only if it stays at the defect, and its periodic images are removed by this study's own solution of Komsa and Pasquarello's model for layered dielectrics. The single points are only of the charges that HSE06 holds. So small a cell can't show a shallow level. A layer's band edges are calculated apart, in the same functional on a k-mesh, and lined up by the potential at its inner atoms. They are the bulk material's, and lack a thin layer's confinement, though a monolayer's are those of the lone sheet. A crystal's have r²SCAN's shift from spin–orbit coupling, which nothing else has, and a glass's lie in the tails of its bands. No energy has vibrations or temperature.", "known_errors": "Against 10 measured activation energies of H₂'s reaction with dangling bonds and of the H's loss, with zero-point terms, HSE06 was 0.35 eV off on average (16% of their size). That missed our marks, but beat predicting no change between like cases. The others' mean misses were: HISS 0.36 eV (17%), r²SCAN 0.39 eV (18%). At the Si and Ge of a channel, its barriers counted from H₂ in the gas were on average 0.33 eV too low (21%), and its energies to free an H atom 0.48 eV too high (18%). Some of the measured barriers count from H₂ dissolved in the oxide, which could move that first error by 0.1 eV (6%) either way. Those are all in Si, SiGe, SiC or SiO₂, and no other material's, passivant's or step's energy was checked. r²SCAN's anharmonic X–H stretches were on average 2.6% from 12 measured ones, some of them on free surfaces. That failed our check, as it did no better between like cases than predicting no change. Against 10 measured levels of dangling bonds at Si and SiC under SiO₂, HSE06 was 0.58 eV off on average (28% of the gap). That failed our check, as it did no better between like cases than predicting no change. On Si its +1/0 levels were on average 0.31 eV too low (28%), and its 0/−1 levels 0.13 eV too high (12%). On SiC those of a C adatom over a second-layer C, which may not be the measured centre, were 2.01 eV too high (62%). Against 46 measured levels of main-group defects in bulk crystals, placed in the middle of such stacks' channels, HSE06 gave a value for 43, and was 0.13 eV off on average (7% of the gap). That missed our marks, but beat predicting no change between like cases. Against 24 measured levels of transition metals placed likewise, HSE06 was 0.18 eV off on average (13% of the gap). That passed our check. Against 9 measured levels in insulators, which are less surely assigned, HSE06 gave a value for 7, and was 0.54 eV off on average (8% of the insulator's calculated gap), mostly too low. That missed our marks, but beat predicting no change between like cases. Against 36 measured valence offsets at insulators, HSE06 was 0.73 eV off on average (36% of their size), mostly too low. That missed our marks, but beat predicting no change between like cases. HSE06's isotropic hyperfine couplings were a median of 22% from 9 measured ones. That missed our marks, but beat predicting no change between like cases. This stack's HSE06 barrier for holes from Si into amorphous SiO₂, as a mean over its interfaces, is 0.73 eV (16%) under the median of 4 laboratories' measurements. This stack's HSE06 barrier for electrons from the valence edge of Si into amorphous SiO₂, as a mean over its interfaces, is 0.51 eV (12%) under the median of 2 laboratories' measurements. A 4×4 k-mesh moved r²SCAN's formation energies of seven defects by up to 0.03 eV (about 1%) in a stack on Si that is 12 Å wide, and a Si vacancy's by 0.18 eV (about 5%) in one of 11 Å. The search for forms had one round unless the method says two, and it can miss a lower one, above all in a glass. After one round, a harder search put some charge over 0.1 eV lower in r²SCAN in 18 of 70 random defects, by 0.55 eV on average (19% of those formation energies) and up to 1.3. After two, a third round did so in 8 of 50 others, by 0.47 eV on average (23% of those formation energies) and up to 1.0. A state with fewer than two unpaired electrons had our DFT code's light search for lower electronic states, and its standard one lowered none of 180 such states. In 139 defects, VASP's r²SCAN levels on the same structures differed by 0.02 eV on average (0.8% of the first layer's HSE06 gap). In 73 cases drawn at random, a wider search from another seed found a passivated form over 0.1 eV lower in r²SCAN for 21, by up to 3.44 eV (74% of its binding energy). In 69 cases, VASP's r²SCAN binding energy on the same structures differed by 0.03 eV on average (0.5%).", "notes": ["Bare: In charge −1 the atoms ended in different forms in HSE06 and r²SCAN, so part of their difference is one of structure.", "Bare: The defect may have further levels in its own layer's wider gap, since a charge whose orbital lies in the bands of Si can't be kept on it here.", "Bare: In charge −1 it lies 2.6 Å into the amorphous SiO₂ from interface 2, Si(001) under SiO₂.", "Bare: At a level outside the gap of Si, one of the two charges would in time give its carrier to those bands. It stays at the defect here, since this thin cell's gap is wider or its own atoms hold it.", "With the passivant: No other charge was run, as no form had an orbital at the defect that could take one in that range. This cell can't show a shallow level.", "With the passivant: The defect may have further levels in its own layer's wider gap, since a charge whose orbital lies in the bands of Si can't be kept on it here."], "conventions": "Edges, levels and orbitals count from each functional's own valence edge of Si, where that layer comes nearest to the bare defect. A built-in field makes that edge vary with depth, which moves any energy that changes the charge. A binding energy is what it takes to remove the passivant, and a reaction energy is negative where passivation gives energy off. An energy at an edge or at mid-gap has the Fermi level there in Si, and each defect in its lowest held charge. Atoms keep their numbers in the clean stack, added ones follow those, and z runs across the layers. Each near atom is at its periodic image nearest the defect, so a bond may cross the cell's edge. An IAO charge is an atom's charge in our DFT code's intrinsic atomic orbitals.", "band_edges_eV": {"HSE06": {"Si": {"valence": 0.0, "conduction": 1.13}, "amorphous SiO₂": {"valence": -3.73, "conduction": 3.74}}, "HISS": {"Si": {"valence": 0.0, "conduction": 1.41}, "amorphous SiO₂": {"valence": -4.23, "conduction": 4.31}}, "TASK": {"Si": {"valence": 0.0, "conduction": 1.0}, "amorphous SiO₂": {"valence": -3.54, "conduction": 4.95}}, "r²SCAN": {"Si": {"valence": 0.0, "conduction": 0.76}, "amorphous SiO₂": {"valence": -3.14, "conduction": 3.22}}, "G₀W₀ from HSE06, in the bulk crystal, on HSE06's scale, with no like correction to the defect's levels": {"known_error": "G₀W₀'s edges aren't shown to be better than the hybrids'. It has no vertex terms or vibrations, its gap of Si is 1.41 eV, or 26% over the 1.12 measured at room temperature, and a start from r²SCAN made seven crystals' gaps 6 to 15% narrower.", "Si": {"valence": -0.55, "conduction": 0.86}}}, "reaction_energy_at_mid-gap_eV": {"exchanging atoms with F₂ molecules and O₂ molecules": {"HSE06": -2.9, "HISS": -3.11, "r²SCAN": -2.78}}, "effect on the gap of Si": {"bare, it has the charge −1 across the gap, as a fixed charge or an ionised acceptor; with the passivant, it is neutral across the gap": ["HSE06", "HISS", "r²SCAN"]}, "lowest_held_charges_as_the_Fermi_level_rises_through_that_gap": {"bare": {"HSE06": ["−1"], "HISS": ["−1"], "TASK": ["−1"], "r²SCAN": ["−1"]}, "passivated": {"HSE06": ["0"], "HISS": ["0"], "r²SCAN": ["0"]}}, "charge_transition_levels_eV": {"bare": {"0/−1": {"HSE06": -0.39, "HISS": -0.08, "TASK": -0.49}}, "passivated": "No deep level was found."}, "agreement_of_the_functionals": {"all_give_the_reaction_with_the_elements_one_sign": true, "all_give_one_effect_on_the_gap": true}, "bare_at_mid-gap_in_HSE06": [{"charge": "−1", "net_spin_moment_mu_B": 0, "atoms": [{"atom": "O142", "bonds_angstrom": {"Si160": 1.589, "Si124": 1.841}, "bond_angles_degrees": [90.1], "iao_charge": -0.98, "iao_charge_in_the_clean_stack": -0.86}], "new_bonds_angstrom": {"Si124–O142": 1.84}, "largest_move_of_a_host_atom_angstrom": {"within 5 Å": 1.1, "beyond": 0.27}, "localised_orbitals": [{"eV": -2.13, "spin": "both", "filling": 1.0, "share_on_the_near_atoms": 0.51, "largest_shares": {"O142": 0.27, "O249": 0.15}}], "included_correction_for_periodic_images_eV": 0.15}], "passivated_in_HSE06": [{"charge": "0", "net_spin_moment_mu_B": 0, "atoms": [{"atom": "F258", "bonds_angstrom": {"Si160": 1.579}, "iao_charge": -0.54}], "new_bonds_angstrom": {"Si160–F258": 1.58}, "largest_move_of_a_host_atom_angstrom": {"within 5 Å": 0.11, "beyond": 0.1}, "included_correction_for_periodic_images_eV": 0.0, "near_atoms_angstrom": {"F258": [0.0, 0.0, 0.0], "Si160": [-1.49, 0.45, 0.25], "O184": [-1.86, 1.53, -0.89], "O249": [-2.38, -0.91, 0.35], "O208": [-1.58, 1.22, 1.63], "O228": [-0.64, -2.82, 0.34], "O180": [0.43, 2.7, -1.45], "Si124": [-1.89, -2.24, 1.18], "O188": [2.76, 0.44, 1.56], "O182": [2.69, 1.27, -1.47], "O241": [2.0, 2.68, 0.6], "Si3": [-1.14, 2.94, -1.31], "Si121": [1.96, 2.61, -1.01], "O214": [0.39, -2.71, -2.09], "O199": [-1.52, -1.73, 2.67], "O192": [2.21, -0.9, -2.8], "Si164": [-0.39, -3.64, -1.03]}}], "run_times": ["r²SCAN relaxation in our DFT code, 8 runs (256 to 257 atoms): 65 to 281 s each on 16 vCPUs (AMD EPYC, Intel Xeon 6975P-C).", "search of the defect's forms with the learned potential PET-MAD, 2 runs (256 atoms): 221 to 255 s each on 16 vCPUs (AMD EPYC).", "r²SCAN single point with a search for lower states in our DFT code, 3 runs (256 to 257 atoms): 113 to 165 s each on 16 vCPUs (AMD EPYC, Intel Xeon).", "r²SCAN rough single points on the proposed forms in our DFT code, 2 runs (256 atoms): 75 to 158 s each on 16 vCPUs (AMD EPYC, Intel Xeon).", "HSE06 relaxation in our DFT code, 6 runs (256 to 257 atoms): 14 to 74 s each on one H200.", "HSE06 single point with a search for lower states in our DFT code, 3 runs (256 to 257 atoms): 32 to 55 s each on one H200.", "HISS single point with a search for lower states in our DFT code (256 atoms): 108 s on one H100.", "HISS single point with a search for lower states in our DFT code, 2 runs (256 to 257 atoms): 46 to 52 s each on one H200.", "TASK single point with a search for lower states in our DFT code, 3 runs (256 to 257 atoms): 115 to 350 s each on 16 vCPUs (AMD EPYC).", "HSE06 relaxation in our DFT code (256 atoms): 530 s on 16 vCPUs (Intel Xeon).", "HSE06 single point with a search for lower states in our DFT code (256 atoms): 877 s on 32 vCPUs (AMD EPYC).", "HISS single point with a search for lower states in our DFT code (256 atoms): 776 s on 32 vCPUs (Intel Xeon)."]}